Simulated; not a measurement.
{"formula": "HgAl2Te3Se", "space_group": "P1", "property": "spin–orbit splittings at the band edges", "method": {"name": "r²SCAN with spin–orbit coupling", "program": "dft", "known_error": "In our tests on 11 semiconductors with no atom heavier than tellurium, r²SCAN's split-off energies were typically 5% under the measured ones (in Carrier and Wei, arXiv:cond-mat/0403409), while its gaps are usually too narrow, and its spin splittings have had only one test against measurement (Sakano et al., arXiv:1205.3005)."}, "notes": ["The bands, and so the gap, were made self-consistent with spin–orbit coupling, with no atom moved.", "Coordinates of k are in the reciprocal axes of the conventional cell.", "The remaining notes are on the crystal's structure and ground state.", "The gap in r²SCAN+rVV10 is typically 20 to 30% too narrow, by our tests.", "With spin–orbit coupling a gap in r²SCAN+rVV10 is usually too narrow, so it needn't be nearer the real one than the gap without."], "structure": {"cell": {"a": 6.076, "b": 6.1, "c": 7.15, "alpha": 114.96, "beta": 113.85, "gamma": 91.15}, "sites": [["Hg", "1a", 0, 0, 0], ["Al", "1a", 0.2642, 0.7349, 0.4946], ["Al", "1a", 0.4974, 0.4957, 0.0179], ["Te", "1a", 0.1209, 0.5816, 0.7289], ["Te", "1a", 0.6145, 0.1437, 0.7284], ["Te", "1a", 0.8744, 0.8822, 0.291], ["Se", "1a", 0.4022, 0.3995, 0.2735]], "relaxed_in": "r²SCAN+rVV10", "starting_structure": "a calculated one from the Open Quantum Materials Database"}, "values": {"r²SCAN_gap_without_the_coupling_eV": 1.57, "r²SCAN_gap_with_the_coupling_eV": 1.36, "valence_top_at": "near k = (0.01, 0, 0)", "conduction_bottom_at": "near k = (0.5, 0.49, −0.5)", "valence_split_off_energy_eV": 0.7, "valence_spin_splitting_meV": 4, "valence_spin_splitting_coefficient_α_eV_Å": 0.28, "conduction_spin_splitting_meV": 5, "conduction_spin_splitting_coefficient_α_eV_Å": 0.34}, "ground_state": {"method": "r²SCAN+rVV10", "program": "dft", "energy_above_hull_meV_per_atom": 19, "magnetic_order": "none"}, "notes_on_the_results": {"notes": ["Without the coupling, the valence edge at Γ has three levels within 277 meV. With it, the second pair of levels there lies 161 meV lower than the first, and the third 818 meV lower. That fits one threefold level which the crystal field has split, with a split-off energy of 701 meV, though the levels' orbitals weren't examined.", "Without the coupling, the conduction edge isn't a threefold level that lies clear of the other bands, so it gets no split-off energy.", "Spins at the valence edge: the band's two branches lie 3.7 meV apart. The edge lies 0.008 Å⁻¹ from Γ, where time reversal makes them meet, and under 1 meV higher than the band there. Near Γ they part by 2αk, with a linear coefficient α of 0.28 eV Å roughly along [2 −3 −1] and next to nothing across it. The spins keep mostly to one axis, roughly along [1 0 2]. Their component along it makes up 100% of their squared length, with each direction of k weighted by its splitting squared. Rashba's pattern makes up 48% of the spins' squared length, with the same weights.", "Spins at the conduction edge: the band's two branches lie 5.0 meV apart. The edge lies 0.008 Å⁻¹ from the zone-boundary point k = (0.5, 0.5, −0.5), where time reversal makes them meet, and 1.5 meV lower than the band there. Near that point they part by 2αk, with a linear coefficient α of 0.34 eV Å roughly along [1 3 1], 0.24 roughly along [3 −1 0], and next to nothing at right angles to both. The spins circle round the point at right angles to k, in Rashba's pattern. Their component along any one axis makes up at most 67% of their squared length, with each direction of k weighted by its splitting squared. Rashba's pattern makes up 95% of the spins' squared length, with the same weights."]}, "run_times": {"this_property": ["r²SCAN single point, 2 runs (7 atoms): 16 s (48 k-points) and 47 s (180 k-points) on 4 vCPUs (Intel Xeon).", "r²SCAN single point with band energies (7 atoms, 48 k-points, bands at 196 k-points): 6 s on 16 vCPUs (AMD EPYC).", "r²SCAN single point with band energies (7 atoms, 48 k-points, bands at 14 k-points): 18 s on 4 vCPUs (Intel Xeon).", "r²SCAN+SOC single point with band energies (7 atoms, 48 k-points, with a search for the band edges over many further k-points): 51 s on 16 vCPUs (Intel Xeon).", "Together these used 21 vCPU-minutes."]}}